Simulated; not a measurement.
{"formula": "LiInP2Se6", "space_group": "C2", "property": "Bader charges", "method": {"name": "r²SCAN+rVV10, with Bader's analysis of the density", "program": "our DFT code", "known_error": "In our tests on over 100 crystals, our DFT code's and VASP's mean charges of an element differed by 0.01 e in the median, and by about 0.3 e at most, in perchlorates, where our DFT code's match a calculation with all the electrons."}, "notes": ["A Bader charge is not an oxidation state: in a salt it's usually smaller, and in an alloy it also counts how the atoms share the space.", "Our own script averages the atoms' charges, and gives any maximum of the density on a bond between two like atoms of a non-metal or metalloid to those atoms.", "The remaining notes are on the crystal's structure and ground state.", "The gap in r²SCAN+rVV10 is typically 20 to 30% too narrow, by our tests."], "structure": {"cell": {"a": 6.411, "b": 11.112, "c": 7.135, "beta": 106.91}, "sites": [["Li", "2a", 0, 0, 0], ["In", "2a", 0, 0.6656, 0], ["P", "4c", 0.053, 0.3325, 0.164], ["Se", "4c", 0.2447, 0.1682, 0.2545], ["Se", "4c", 0.2473, 0.496, 0.255], ["Se", "4c", 0.2534, 0.8338, 0.2529]], "relaxed_in": "r²SCAN+rVV10", "starting_structure": "a calculated one, made by putting other elements into a structure from the Materials Project or the Crystallography Open Database and relaxing it with the learned potential PET-OMat"}, "values": {"mean_charges_e": {"Li": 0.89, "In": 1.2, "P": 0.42, "Se": -0.49}, "mean_basin_volumes_Å3": {"Li": 3.8, "In": 17.1, "P": 14.6, "Se": 32.2}}, "ground_state": {"method": "r²SCAN+rVV10", "program": "our DFT code", "energy_above_hull_meV_per_atom": 0, "magnetic_order": "none"}, "run_times": {"this_property": ["Our DFT code, r²SCAN+rVV10 single point with Bader charges (10 atoms, 160 k-points): 21 s on 16 vCPUs (Intel Xeon)."]}}